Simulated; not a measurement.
{"formula": "PbVTeO6", "space_group": "P-31c", "property": "a calculation that gave no result", "of": {"calculation": "magnetocrystalline anisotropy", "settings": {"functional": "r2SCAN", "self-consistent": false}}, "method": {"name": "magnetocrystalline anisotropy, for the crystal as relaxed in r²SCAN", "program": "dft"}, "notes": ["The remaining notes are on the crystal's structure and ground state.", "r²SCAN can choose the wrong magnetic order, or give one to a crystal that really has none."], "caution": "The crystal's structure or ground state is in some doubt; see the notes after the results.", "structure": {"cell": {"a": 5.185, "c": 10.691}, "sites": [["Pb", "2b", 0, 0, 0], ["V", "2c", "1/3", "2/3", 0.25], ["Te", "2d", "2/3", "1/3", 0.25], ["O", "12i", -0.0002, 0.3899, 0.6486]], "relaxed_in": "r²SCAN", "starting_structure": "a calculated one from the Alexandria database"}, "ground_state": {"method": "r²SCAN", "program": "dft", "energy_above_hull_meV_per_atom": 27, "magnetic_order": "antiferromagnetic"}, "notes_on_the_results": {"notes": ["The anisotropy is not settled, since second variation couldn't be solved, and self-consistent runs alone aren't made for an order of so low a symmetry. The finest k-mesh has 45 points, with a smearing of 0.05 eV.", "The remaining notes are on the crystal's structure and ground state.", "The ground state's band edges weren't searched for again with spin–orbit coupling, so its gap with that may be too wide.", "Without a U, the gap in r²SCAN of a compound with moments on an open d shell can be several times too narrow."]}, "run_times": {"this_calculation": ["r²SCAN single point with force-theorem magnetic anisotropy, stopped by an error (36 atoms, 45 k-points, spin-polarised): 45 s on 16 vCPUs (AMD EPYC).", "r²SCAN single point (36 atoms, 45 k-points, spin-polarised): 25 s on 16 vCPUs (AMD EPYC).", "pymatgen, Ewald sums of magnetic dipoles: 1 s on 4 vCPUs (AMD EPYC).", "Together these used 19 vCPU-minutes."]}}